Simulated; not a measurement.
{"formula": "LaPoF", "space_group": "P6_3/mmc", "property": "electric field gradients and quadrupole couplings", "method": {"name": "r²SCAN", "program": "dft", "known_error": "In our tests on 74 crystals, 83 quadrupole couplings of various elements lay typically 10% from the measured ones, and within 25% four times in five, though small ones can be far off."}, "notes": ["The gradients are for atoms at rest. Vzz is the tensor's principal value of largest size. A coupling is the size of eQVzz/h, for the isotope's tabulated quadrupole moment Q (Stone, IAEA, INDC(NDS)-0833, 2021).", "Spin–orbit coupling is left out, which can move the gradients at and beside Po. In our tests it moved some heavy elements' by next to nothing, and Bi's in Bi₂Se₃ by over half.", "We haven't compared a gradient at Po with measurement, so the known error doesn't cover it.", "The remaining notes are on the crystal's structure and ground state.", "Nearly all the compounds of Po from which the hull is built are copies of like elements' compounds, so a missing competing phase is likelier than usual.", "The ground state's two gaps alone don't show whether spin–orbit coupling has inverted the bands.", "Without spin–orbit coupling, the gap in r²SCAN of a compound of Pb, Bi or Po can be far wider than the real one, as it is in PbTe and Bi₂Te₃.", "With spin–orbit coupling a gap in r²SCAN is usually too narrow, unless the bands are inverted, so it needn't be nearer the real one than the gap without."], "values": {"sites": {"La": {"Vzz_1e21_V_per_m2": 9.3, "asymmetry": 0.0, "Vzz_axis": "along c", "isotope": "139La", "quadrupole_coupling_size_MHz": 46.3, "highest_NQR_line_MHz": 9.92}, "Po": {"Vzz_1e21_V_per_m2": 20.4, "asymmetry": 0.0}, "F": {"Vzz_1e21_V_per_m2": -5.53, "asymmetry": 0.0}}}, "structure": {"cell": {"a": 4.346, "c": 9.351}, "sites": [["La", "2c", "1/3", "2/3", 0.25], ["Po", "2a", 0, 0, 0], ["F", "2d", "1/3", "2/3", 0.75]], "relaxed_in": "r²SCAN", "starting_structure": "a calculated one, made by putting other elements into a structure from the Materials Project or the Crystallography Open Database, with its cell estimated from like compounds, by learned potentials and a fit to DFT's volumes"}, "ground_state": {"method": "r²SCAN", "program": "dft", "energy_above_hull_meV_per_atom": 12, "magnetic_order": "none"}, "run_times": {"this_property": ["r²SCAN single point with electric field gradients (6 atoms, 324 k-points): 14 s on 4 vCPUs (Intel Xeon)."]}}